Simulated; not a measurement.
{"step": "H2* + I* → HI* + H*", "covered_by": "I*, 7 in the cell, or 6.2 a nm²", "face": "Mo(110)", "about": "Part of a network of reactions for the thermal atomic layer deposition of Mo on itself. The slab was cut from the crystal at rev-vdW-DF2's lattice (a = 3.149 Å), and is 6.7 Å thick, with its lowest 50% of atoms held. In rev-vdW-DF2's tests of this slab with Cl, CO and an adatom, a finer k-mesh than the energies' moved an energy of adsorption by up to 0.03 eV (1.5%), a wider cell (where the site was the same) by 0.02 eV (0.8%), and more held layers by 0.02 eV (0.9%), where the percentages are of those energies' mean size. ", "method": "Plane-wave PAW DFT in our DFT code. rev-vdW-DF2 made the structures and vibrations, from starts that learned potentials proposed, and r²SCAN+rVV10, optB88-vdW and RPBE are single points on those structures. optB88-vdW is close kin to rev-vdW-DF2, so their agreement shows little. RPBE has no dispersion, so it binds large fragments too weakly, to the slab and to each other. A star marks what is adsorbed. Energies are electronic, with no zero-point energy unless they say so. PET-MAD ran with D3 dispersion. The slab is Mo64, with its lowest 32 atoms held, in a cell of 1.12 nm² by 25 Å, with a dipole correction. Its k-mesh is 2×2 shifted for structures and 3×3 for energies, which are extrapolated from a Gaussian smearing of 0.2 eV. Each energy had a search for lower electronic states. rev-vdW-DF2's also tested for a magnet, and the other methods have spin only where it found one. In a bond or a structure the slab's atoms are marked (s) and the layer's (l), and z is from the slab's highest atom under the layer alone. Atoms count as bonded within 1.22 times the sum of their covalent radii plus 0.1 Å, and hollows of different stacking aren't told apart. Wavenumbers are with the slab held still, so by the reduced mass the stretch of a bond to one of its atoms is too low, by up to about half where that atom is much the lighter. The layer is held still too, so the stretch of a heavy atom's bond to one of its light atoms can be several times too low. The layer's copies are spectators, and whatever the equation names is added to them. Every structure has that same count, which stay whole on the slab but are arranged anew, and its energy is taken against the layer alone, as its own search arranged it, which needn't be the lowest way. What is added can squeeze the spectators into the rest of a small cell, which can cost more than on a wide face at this coverage. Only a metal atom that is added, bare or in a complex, may bond to spectators, and not if one of its ligands is their like. Any other bond to one counts as another species, and so as another step. Whether such a layer would form, or last at a process's temperature, isn't tested here. Each reactant and product is at its lowest found, in a cell of its own with the whole layer. But H2* was sought by landing the free molecule, so a lower form may lie behind a barrier. A path may pass through such a form, and the values still count from the given one.", "the_layer_alone_in_rev-vdW-DF2": {"copies_by_their_bonds": {"I to 3 Mo": 6, "I to 4 Mo": 1}}, "search": "The learned potential PET-MAD began 36 scans and 80 guesses with the bonds half made, and refined the lowest.", "known_errors": ["Against 15 barriers of small molecules on Ru, Rh, Ir and NiAl, derived from measurements (three are those of functionals that match molecular beams, one of them RPBE), the mean absolute error was 0.41 eV (46% of the mean size) in rev-vdW-DF2, 0.50 (55%) in r²SCAN+rVV10, 0.35 (39%) in optB88-vdW and 0.16 (18%) in RPBE. On average rev-vdW-DF2 put the 7 from the gas 0.56 eV (77%) too low, the 5 splittings on the surface 0.29 eV (31%) too low and the 3 recombinations 0.28 eV (22%) too high. In rev-vdW-DF2, 29 differences between them of over 0.2 eV (0.87 on average) were 58% off, and 86% had the right sign. So rev-vdW-DF2 missed our pass mark (0.2 eV and 25%, with differences under 50% off and 85% right in sign). RPBE met it. Trends between faces are barely tested. No measured case had a halogen, a precursor or a large ligand, or was on Mo or a silicide.", "That check is of clean faces. Among spectators only two values were checked, water's binding among O on Ru and CO's barrier to burning among O on Rh (with 0.44 of a layer, against the measured 0.5), and the mean absolute error was 0.18 eV (20% of the mean size) in rev-vdW-DF2, 0.33 (37%) in r²SCAN+rVV10, 0.18 (21%) in optB88-vdW and 0.27 (30%) in RPBE. These are too few for a pass.", "A lower arrangement may exist. A fragment that is no step's reactant has seldom had such a start.", "Of 161 random states and tops on covered faces, a search twice as long from another seed found one lower by over 0.1 eV for 29 (18%), by 1.12 eV at most, and only a higher one for 25. It found one for 1 of the 2 that had none.", "In 14 random cases with no spin in the narrower cells, VASP's r²SCAN+rVV10 gave the saddles' heights over their two ends within 0.008 eV of this program's on average (1.0% of their mean size), and 0.04 eV at worst."], "outcome": "Its barrier is unknown, which doesn't show that the step is slow. The search with the potential found no path from these reactants to these products. That may mean that the layer leaves it no room or reacts with it, or only that the search failed.", "reaction_energy_eV": {"covered": {"rev-vdW-DF2": 1.1, "r²SCAN+rVV10": 1.14, "optB88-vdW": 1.13, "RPBE": 1.04, "range": "0.10 eV, 9% of their mean size (0.04 eV without RPBE)", "signs": "agree"}, "clean": {"rev-vdW-DF2": 1.43, "r²SCAN+rVV10": 1.53, "optB88-vdW": 1.44, "RPBE": 1.42}}, "doubts": ["Some of these results are doubtful; see the notes after them."], "notes_on_the_results": {"doubts": ["On PET-MAD 17 of 40 starts of H2* on the clean face broke up, so it may split as it lands. Its state is only the lowest that stayed whole.", "In rev-vdW-DF2 1 of 5 starts of HI* on the clean face didn't stay as they were. The lowest of those became H* + I*, 2.49 eV below the given state, which may be short-lived."]}, "run_times": ["a search for a fragment's layers with the learned potential PET-MAD (74 atoms): 528 s on 16 vCPUs (AMD EPYC).", "anneals by molecular dynamics, and relaxations with a learned potential, and not DFT (71 atoms): 73 s on one shared H100.", "relaxations with a learned potential, and not DFT (71 atoms): 1 s on one shared H100.", "rev-vdW-DF2 relaxation of a slab in our DFT code, 4 runs (71 atoms): 49 to 97 s each on 16 vCPUs (AMD EPYC).", "rev-vdW-DF2 single point on a slab in our DFT code, with a search for lower electronic states (71 atoms): 242 s on 16 vCPUs (AMD EPYC).", "a search for a fragment's poses with the learned potential PET-MAD (66 atoms): 113 s on 16 vCPUs (AMD EPYC).", "a search for a step's saddles with the learned potential PET-MAD, 2 runs (67 to 74 atoms): 675 to 717 s each on 16 vCPUs (AMD EPYC).", "a search for a fragment's poses among spectators with the learned potential PET-MAD (73 atoms): 261 s on 16 vCPUs (AMD EPYC)."]}